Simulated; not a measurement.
{"formula": "CsCr3S3", "space_group": "P6_3/m", "property": "refractive index and optical absorption", "method": {"name": "r²SCAN by independent particles, moved to HSE06's gap, without excitons, local fields, phonons or spin–orbit coupling", "program": "dft", "known_error": "We have no test on magnets, and in our tests on 54 other crystals with direct gaps over 1.2 eV, it missed the refractive index measured below the gap by 3% on average."}, "notes": ["In a magnet one shift for all transitions is crude, and those within an ion's own shell, which colour many such crystals, are missing.", "HSE06 can open a false gap in a magnetic chalcogenide, pnictide or intermetallic compound of V, Cr, Fe, Co or Ni that is really a metal, or make a real gap far too wide: in one of our tests three times the measured one.", "The onsets share the error of HSE06's gap. In our tests on 44 magnetic insulators of 3d metals, HSE06 missed the measured gap, mostly an edge of absorption, by 0.7 eV on average, and was usually too wide.", "The remaining notes are on the crystal's structure and ground state.", "r²SCAN can choose the wrong magnetic order, or give one to a crystal that really has none."], "caution": "The crystal's structure or ground state is in some doubt; see the notes after the results.", "values": {"refractive_index_at_long_wavelengths": 2.55, "electronic_permittivity": 6.54, "refractive_index_at_589_nm": 3.11, "refractive_index_at_589_nm_by_polarisation": {"across c": 2.55, "along c": 4.24}, "birefringence_at_long_wavelengths": 0.398, "birefringence_at_589_nm": 1.689, "abbe_number": null, "onset_of_direct_absorption_at_1_per_μm_eV": 1.88, "onset_above_band_gap_eV": 0.01, "onset_of_direct_absorption_at_10_per_μm_eV": 2.16, "direct_absorption_at_589_nm_per_μm": 5.7, "efficiency_of_an_ideal_solar_cell_0.5_μm_thick_by_direct_absorption_percent": 25.2}, "structure": {"cell": {"a": 9.324, "c": 4.392}, "sites": [["Cs", "2c", "1/3", "2/3", 0.25], ["Cr", "6h", 0.0285, 0.1976, 0.25], ["S", "6h", 0.3164, 0.2692, 0.25]], "relaxed_in": "r²SCAN", "starting_structure": "a guess, made by putting other elements into another crystal's structure, and relaxing or resizing it with learned potentials"}, "ground_state": {"method": "r²SCAN", "program": "dft", "energy_above_hull_meV_per_atom": 0, "magnetic_order": "antiferromagnetic"}, "notes_on_the_results": {"notes": ["Every transition is moved up by 0.86 eV, which makes the least direct gap 1.88 eV, as in HSE06. That is also its band gap, to within 0.02 eV.", "The transition across r²SCAN's least direct gap, at M, is weak: its Kane energy 2|p|²/m is 0.10 eV, as a mean over polarisations (0.15 across c and 0.00 along c). No transition at that point up to 3.0 eV higher has a mean Kane energy of 1 eV.", "Some polarisation reaches 1 per μm at 1.88 eV, and at 2.11 eV all of them do, a spread of 0.23 eV. By axis, it is first reached at 1.88 eV across c and 2.11 eV along c.", "Up to 9 eV, the mean ε₂, smoothed by 0.1 eV, has 6 peaks, of which the lowest in energy and the most prominent are 4.6 at 2.3 eV, 8.0 at 3.0 eV, 5.8 at 4.0 eV and 6.2 at 5.8 eV.", "Light of 589 nm lies above the direct gap, so the index there is the real part of a complex one, which we haven't tested and which can change fast with the wavelength. The mean index doesn't rise from 656 nm to 486, where it is 3.16 and 2.75, so it has no Abbe number.", "The mean indices, the absorption, its onsets and the efficiency are from n and k averaged over the three principal polarisations, whose permittivities are the eigenvalues of the complex tensor. The electronic permittivity is the mean of those eigenvalues in the static limit, and so needn't be the mean index squared. At 589 nm the three polarisations have indices of 2.55, 2.55 and 4.24, and coefficients 4πk/λ of 8.1, 8.1 and 0.85 per μm. Where the polarisations differ much, a real film or powder can be far from their mean, depending on its grains' size and orientation.", "Sunlight (AM1.5G) offers 17.6 mA/cm² above the band gap of 1.87 eV, of which a film 500 nm thick on a mirror, with no reflection at its front, absorbs 17.4. With only the radiative loss of a perfect absorber with that gap, a film's efficiency would be 25.2%.", "The remaining notes are on the crystal's structure and ground state.", "Without a U, the gap in r²SCAN of a compound with moments on an open d shell can be several times too narrow."]}, "run_times": {"this_property": ["HSE06 single point with band energies (14 atoms, 45 k-points, bands at 1 k-point, spin-polarised): 91 s on 16 vCPUs (Intel Xeon).", "r²SCAN single point with independent-particle optics (14 atoms, 144 k-points, 161 bands, k·p interpolation between the k-points, spin-polarised): 92 s on 16 vCPUs (Intel Xeon).", "r²SCAN single point with independent-particle optics (14 atoms, 144 k-points, 1 k-point for the optics, 51 empty bands, spin-polarised): 67 s on 16 vCPUs (Intel Xeon).", "Together these used 67 vCPU-minutes."]}}